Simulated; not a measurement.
{"formula": "BeSnP2", "space_group": "I-42d", "property": "quasiparticle band gap", "method": {"name": "G₀W₀ from r²SCAN, without phonons or spin–orbit coupling, but for the values that name the coupling", "program": "dft", "known_error": "In our tests on 16 semiconductors with heavy atoms, none an oxide, G₀W₀ from r²SCAN missed the measured band gap by 0.2 eV on average without spin–orbit coupling, and by 0.13 with it."}, "notes": ["For the gap with spin–orbit coupling, each band edge is moved as the coupling moves it in r²SCAN.", "The DFT code gives the quasiparticle levels, and our own scripts extrapolate them in plane waves and k-points and interpolate them onto a denser mesh of k-points.", "Coordinates of k are in the reciprocal axes of the conventional cell."], "structure": {"cell": {"a": 5.408, "c": 10.874}, "sites": [["Be", "4a", 0, 0, 0], ["Sn", "4b", 0, 0, 0.5], ["P", "8d", 0.1986, 0.25, 0.125]], "relaxed_in": "r²SCAN", "starting_structure": "a calculated one from the Materials Project"}, "values": {"band_gap_eV": 1.82, "gap_type": "indirect", "valence_top_at": "Γ", "conduction_bottom_at": "near k = (0, 0, 0.59)", "least_direct_gap_eV": 1.91, "least_direct_gap_at": "near k = (0, 0, 0.08)", "numerical_error_eV": 0.06, "quasiparticle_weight_at_valence_top": 0.77, "quasiparticle_weight_at_conduction_bottom": 0.79, "gap_between_the_same_states_in_r²SCAN_eV": 1.21, "gap_between_the_same_states_with_bare_exchange_eV": 6.4, "band_gap_with_spin_orbit_eV": 1.79, "least_direct_gap_with_spin_orbit_eV": 1.88}, "ground_state": {"method": "r²SCAN", "program": "dft", "energy_above_hull_meV_per_atom": 5, "band_gap_eV": 1.21, "band_gap_with_spin_orbit_eV": 1.18, "magnetic_order": "none"}, "notes_on_the_results": {"notes": ["On 75 k-points, with the screening and the empty bands cut off at 100 eV, G₀W₀'s gap is an unconverged 1.71 eV. Extrapolating the mesh, from 32 and 75 points, changes that by +0.01 eV. Extrapolating the basis, by runs with harder PAW files and cutoffs of up to 260 eV on a coarser mesh, and by a remainder that is fitted to higher cutoffs in small cells, changes it by +0.09 eV. An edge lies between the mesh's points, where the correction is interpolated. The numerical error is about ±0.06 eV, mostly from the basis."]}, "run_times": {"this_property": ["G₀W₀@r²SCAN quasiparticle energies with their ground state, 6 runs (8 atoms): from 8 s (4 k-points, 387 bands, 100 eV screening cutoff) to 48 s (4 k-points, 1,550 bands, 260 eV screening cutoff) on 4 vCPUs (AMD EPYC), summing to 2.7 min.", "r²SCAN single point with band energies, 2 runs (8 atoms, 75 k-points): 4 s (bands at 2 k-points) and 7 s (bands at 16 k-points) on 4 vCPUs (AMD EPYC).", "r²SCAN+SOC single point with band energies (8 atoms, 75 k-points, with a search for the band edges over many further k-points): 9 s on 16 vCPUs (AMD EPYC).", "Together these used 14 vCPU-minutes."]}}